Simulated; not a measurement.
{"formula": "YAlWO6", "space_group": "P-31c", "property": "band gap", "method": {"name": "HSE06, without phonons or spin–orbit coupling, but for the values that name the coupling", "program": "dft"}, "notes": ["HSE06's band edges were sought on its k-mesh, at points where the ground state's bands lie at or near their edges, and where its own levels pointed to a narrower gap. So a place that symmetry doesn't fix is usually taken from those bands, and is only rough.", "The change that spin–orbit coupling makes to the gap is from HSE06 made self-consistent with it.", "Coordinates of k are in the reciprocal axes of the conventional cell."], "values": {"band_gap_eV": 4.61, "gap_type": "indirect", "valence_top_at": "near k = (0.33, 0, 0)", "conduction_bottom_at": "Γ", "least_direct_gap_eV": 4.67, "least_direct_gap_at": "Γ", "band_gap_with_spin_orbit_eV": 4.54, "gap_type_with_spin_orbit": "indirect, but nearly direct", "least_direct_gap_with_spin_orbit_eV": 4.55}, "structure": {"cell": {"a": 5.009, "c": 9.733}, "sites": [["Y", "2b", 0, 0, 0], ["Al", "2c", "1/3", "2/3", 0.25], ["W", "2d", "2/3", "1/3", 0.25], ["O", "12i", 0.0024, 0.3674, 0.1421]], "relaxed_in": "r²SCAN", "starting_structure": "a calculated one from the Alexandria database"}, "ground_state": {"method": "r²SCAN", "program": "dft", "energy_above_hull_meV_per_atom": 28, "band_gap_eV": 3.55, "band_gap_with_spin_orbit_eV": 3.47, "magnetic_order": "none"}, "notes_on_the_results": {"on_the_method": {"known_error": "In our tests on 35 oxides of early transition metals to which it gave over 4 eV, HSE06's gap was always wider than the measured one, mostly an edge of absorption, by 1.0 eV on average."}}, "run_times": {"this_property": ["HSE06 single point with band energies (18 atoms, 32 k-points, bands at 1 k-point): 16 s on 16 vCPUs (AMD EPYC).", "HSE06+SOC single point with band energies (18 atoms, 32 k-points, bands at 1 k-point): 2.4 min on 16 vCPUs (AMD EPYC).", "Together these used 43 vCPU-minutes."]}}